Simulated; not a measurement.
{"material": "CoAl with Pd on 4 of 10 Co sites and Bi on 3 of 10 Al sites", "family": "alloyed compounds of solder joints and wire bonds", "design": {"compound": "CoAl", "pad_additive": "Pd", "pad_percent": 40, "solder_additive": "Bi", "solder_percent": 30}, "method": "r²SCAN with PAW at 550 eV and 0.25 eV of Methfessel–Paxton smearing, on a k-mesh that stands for a block about 54 Å wide (80 Å for cells of up to eight atoms). The cell and atoms are relaxed within their starting symmetry, from a measured structure or a listed one that a learned potential may have relaxed. Additives sit where the learned potential PET-MAD, by relaxing candidates, finds them lowest. The elements and rivals were relaxed beforehand in the same way. Where a crystal has no moments and its bands overlap by under 0.4 eV, its gap is given too, in r²SCAN and HSE06, without spin–orbit coupling.", "check_against_measurements": {"summary": "For plain compounds the change of volume passed its check against diffraction, where differences between two missed by 1.6 percentage points (root mean square, 106 crystals), or 2.1 for those of Fe and Co (19). So did an additive's effect on it in alloys without Fe or Co, missing by 0.8 in 10 series. The heat was compared with calorimetry on 52 crystals, and on 11 additions, whose effects it missed by 3.7 kJ for each mole of atoms, against a bar of 2.5, and the energy above rivals is unchecked.", "properties": {"change of volume": {"bar": "missed, with an error in an additive's effect of 1.01 percentage points in alloys with Fe or Co, the only ones that missed, against a bar of 1 and 1.7 for predicting no change", "least_change_taken_as_resolved": "2.2 percentage points"}, "heat of reaction": {"bar": "missed, with an error in a change of 11 kJ for each mole of atoms, against a bar of 8 and 27 for predicting no change", "least_change_taken_as_resolved": "11.1 kJ/mol of atoms"}}}, "no_result": "The electrons did not reach self-consistency.", "run_times": ["search of arrangements with the learned potential PET-MAD (20 atoms): 155 s on 16 vCPUs (AMD EPYC).", "r²SCAN relaxation of the cell (20 atoms): 4,926 s on 16 vCPUs (Intel Xeon).", "r²SCAN relaxation of the cell, 2 runs (20 atoms): 4,822 to 5,784 s each on 60 vCPUs (Intel Xeon).", "r²SCAN relaxation of the cell, with no result: 4,631 s on 60 vCPUs (Intel Xeon)."]}